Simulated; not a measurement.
{"formula": "SrZn5", "space_group": "P6/mmm", "property": "orbital make-up of the electronic states", "method": {"name": "r²SCAN, with Löwdin's projections of the states", "program": "our DFT code", "known_error": "In our tests on 61 crystals, our DFT code and VASP agreed within 0.05 eV on a centre and 1 point on a share nine times in ten, but another choice of orbitals often changes a share by 10 to 60% of itself, and typically moves a centre by 0.1 eV, or by 0.3 for an early metal's d and 0.7 for a metal's p."}, "notes": ["Our DFT code projects the states on free atoms' orbitals, made orthogonal by Löwdin's method, and our own script averages over energy, so counts and shares are approximate.", "A shell's centre is the mean energy of the middle 80% of its filled states, over all its element's atoms, and its marks are the means around their 10% and 90% points. Its count includes its share of the bonds, so a formally empty shell has one too.", "In our tests against measurement (in arXiv:1505.05245 and arXiv:2007.11150), r²SCAN put the d states of Zn and Cd 1.6 to 3.2 eV too high.", "Energies are from the Fermi level, and states are counted down to −17 eV. A shell may have gaps between its marks, so its centre is a mean and needn't be a level. Weight in a distant band can pull a mark far out, and the centre too.", "Densities of states are of both spins, and are converged to about 5%, except beside narrow peaks and in dips. Those at the Fermi level are averaged over about 0.1 eV, so beside a steep edge they take in its tail.", "The empty d shell of Sr is projected on for the shares, and not for the counts.", "The d shell of Sr is wide enough to take in part of the neighbours' states, so its weight at the Fermi level can be too high.", "The remaining notes are on the crystal's structure and ground state.", "A real form can lie above another if it is made at high pressure or temperature. DFT can also misrank two forms, as r²SCAN puts rutile above anatase, and hcp Co above bcc."], "caution": "Some of these results are doubtful; see the notes after them.", "structure": {"cell": {"a": 5.476, "c": 4.2}, "sites": [["Sr", "1a", 0, 0, 0], ["Zn", "2c", "1/3", "2/3", 0], ["Zn", "3g", 0.5, 0, 0.5]], "relaxed_in": "r²SCAN", "starting_structure": "a calculated one from the Materials Project"}, "values": {"filled_shells": {"Zn 3d": {"electrons_per_atom": 10.0, "centre_eV": -7.54, "lower_mark_eV": -8.1, "upper_mark_eV": -7.1}}, "states_at_the_fermi_level_per_eV_per_atom": 0.33, "mean_states_per_eV_per_atom_in_ranges_from_the_fermi_level": {"−1.5 to 0 eV": 0.37, "−0.3 to 0 eV": 0.41, "0 to 0.3 eV": 0.3, "0 to 1.5 eV": 0.26}, "shares_at_the_fermi_level_percent": {"Sr 4d": 35, "Zn 3d": 2, "the rest": 63}, "states_at_the_fermi_level_per_eV_per_atom_of_its_element": {"Sr 4d": 0.7, "Zn 3d": 0.007}}, "ground_state": {"method": "r²SCAN", "program": "our DFT code", "energy_above_hull_meV_per_atom": 27, "magnetic_order": "none"}, "notes_on_the_results": {"notes": ["Within 1.5 eV of the Fermi level the density of states, per eV and atom and averaged over about 0.1 eV, is highest (0.50) at −0.35 eV. Within 1.5 eV of the Fermi level it is lowest (0.22) at +1.15 eV.", "The rest of the states lies in shells that aren't named, such as most elements' outer s, or in no orbital, as between the atoms. At the Fermi level it is so large that the named shells are a poor description. Most metals' empty p shells aren't projected on, so their neighbours' counts and shares take in part of that weight.", "The remaining notes are on the crystal's structure and ground state.", "The crystal lies 27 meV per atom above another structure of this formula, a measured one (COD 2310336) in space group Pnma."]}, "run_times": {"this_property": ["Our DFT code, r²SCAN single point with density of states, 2 runs (6 atoms, 576 k-points, 3,136-point k-mesh for the density of states): 18 to 22 s each on 4 vCPUs (AMD EPYC).", "Of these, the runs added for the analysis of the shells (methods run: r²SCAN) used 72 vCPU-seconds.", "Of these, the runs added for the analysis of the Fermi level (methods run: r²SCAN) used 88 vCPU-seconds.", "A calculation may also rest on runs that weren't added for it."]}}